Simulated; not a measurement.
{"formula": "La4FeSb2S10", "space_group": "Pbcm", "property": "relaxed structure and ground state", "method": {"name": "revPBE+D3", "program": "dft", "in_general": "The crystal is relaxed with density functional theory in a plane-wave PAW code, using revPBE+D3, with spin. That is revPBE, a GGA functional, with the D3(BJ) correction for dispersion forces. DFT starts from a learned potential's guess (PET-MAD or PET-OMat) where that lies near the starting structure, and from the starting structure too where the guess goes far. A few collinear magnetic orders are tried wherever a moment survives, and the relaxation keeps the starting symmetry unless such an order lowers it. All this is at 0 K, for perfectly ordered crystals, without zero-point energy, spin–orbit coupling or a Hubbard U."}, "values": {"volume_Å3_per_atom": 21.3, "density_g_per_cm3": 5.39, "formation_energy_eV_per_atom": -1.559, "band_gap_eV": 0.13, "least_direct_gap_eV": 0.13, "magnetic_order": "antiferromagnetic", "net_spin_moment_μB_per_formula_unit": 0.0, "largest_atomic_spin_moment_μB": 2.92}, "structure": {"cell": {"a": 14.892, "b": 7.494, "c": 12.978}, "sites": [["La", "4c", 0.1226, 0.25, 0], ["La", "4c", 0.6264, 0.25, 0], ["La", "4d", 0.1896, 0.6204, 0.25], ["La", "4d", 0.437, 0.3753, 0.25], ["Fe", "4c", 0.3764, 0.25, 0], ["Sb", "4d", 0.0354, 0.9454, 0.25], ["Sb", "4d", 0.2843, 0.0542, 0.25], ["S", "4d", 0.1248, 0.2424, 0.25], ["S", "4d", 0.3736, 0.7577, 0.25], ["S", "8e", 0.0443, 0.5833, 0.1016], ["S", "8e", 0.2056, 0.5863, 0.6017], ["S", "8e", 0.2902, 0.0807, 0.6023], ["S", "8e", 0.4617, 0.0831, 0.1044]], "relaxed_in": "revPBE+D3", "starting_structure": "a measured one from the Crystallography Open Database", "before_relaxation": {"space_group": "Pbcm", "cell": {"a": 15.066, "b": 7.59, "c": 13.341}, "sites": [["La", "4c", 0.1226, 0.25, 0], ["La", "4c", 0.627, 0.25, 0], ["La", "4d", 0.1897, 0.6206, 0.25], ["La", "4d", 0.4372, 0.377, 0.25], ["Fe", "4c", 0.3756, 0.25, 0], ["Sb", "4d", 0.0354, 0.9549, 0.25], ["Sb", "4d", 0.2842, 0.0488, 0.25], ["S", "4d", 0.125, 0.2397, 0.25], ["S", "4d", 0.3734, 0.7597, 0.25], ["S", "8e", 0.0436, 0.5775, 0.1047], ["S", "8e", 0.2082, 0.5843, 0.6052], ["S", "8e", 0.2897, 0.0763, 0.6024], ["S", "8e", 0.4647, 0.0863, 0.1049]]}}, "measured": ["Measured at an unlisted temperature: a = 15.066 Å, b = 7.590 Å and c = 13.341 Å (Zhao et al., Inorganic Chemistry, 2009; COD 4303798). The relaxed volume is 5.1% smaller. In the measured cell, the relaxed fractional coordinates put every atom within 0.08 Å of its measured place."], "notes_on_the_results": {"notes": ["Relaxed La₄FeSb₂S₁₀: space group Pbcm, 68 atoms in the primitive cell, 21.30 Å³ per atom, 5.39 g/cm³", "Neighbours: La1 and La2 have 10 S at 3.06 to 3.25 Å. La3 and La4 have 8 S at 2.86 to 3.02 Å and 1 Sb at 3.31 to 3.35 Å. Fe has 4 S at 2.24 Å [FeS₄ tetrahedron]. Sb1 and Sb2 have 8 S (4 at 2.49 to 2.83 and 4 at 3.19 to 3.34 Å) and 1 La at 3.31 to 3.35 Å. S1 has 3 Sb (1 at 2.59, 1 at 2.76 and 1 at 2.83 Å) and 3 La (1 at 2.99 and 2 at 3.25 Å). S2 has 1 Sb at 2.59 Å and 5 La at 2.93 to 3.24 Å. S3 and S4 have 2 Sb (1 at 2.49 and 1 at 3.19 to 3.33 Å) and 3 La at 2.91 to 3.10 Å. S5 has 1 Fe at 2.24 Å and 4 La at 2.86 to 3.10 Å. S6 has 1 Fe at 2.24 Å, 4 La at 2.88 to 3.13 Å and 1 Sb at 3.26 Å. The shortest La–Fe distance is 3.50 Å, Sb–Sb 3.80 Å and Fe–Sb 3.82 Å.", "Formation energy: −1.559 eV per atom, from double hcp La (space group P6_3/mmc), ferromagnetic bcc Fe (space group Im-3m), rhombohedral Sb (space group R-3m) and orthorhombic S₈ (space group Fddd).", "Magnetism: antiferromagnetic, with no net moment. Spins are opposed in all of the Fe–Fe pairs at 5.25 Å and in none at 6.49 Å. The spins form (100) layers 3.7 to 11.2 Å apart, two up and two down. The moments within atomic spheres, whose radii are about 0.4 of each atom's shortest bond and so grow with it, are Fe ±2.92, S5 ±0.08, S6 ±0.08 μB.", "This is the lowest state found from 17 collinear starts. On the structure relaxed from parallel spins, rougher runs with fewer k-points give the states these energies in meV per Fe, by the share of Fe–Fe pairs that are opposed: this order (all at 5.25 Å, none at 6.49 Å and none at 11.82 Å), −1.5; all at 5.25 Å, none at 6.49 Å and all at 11.82 Å, −1.3; parallel, 0; half at 5.25 Å, none at 6.49 Å and half at 11.82 Å, +0.1. With the full k-points, and relaxed only where that promised a gain, this state lies 1.4 meV per Fe below parallel spins. Relaxing this order promised next to no gain, so its structure is the one to which the parallel start relaxed. The list leaves out further states, from +0.3 up.", "Band gap (revPBE+D3): 0.13 eV, direct. That is in the zone of the magnetic cell, which is twice as large as the crystal's primitive cell and folds its bands."]}, "run_times": {"this_calculation": ["The learned potential PET-OMat, first guess at the structure, which DFT may not use (68 atoms): 11 s on 4 vCPUs (AMD EPYC).", "revPBE+D3 single point, 21 runs: from 16 s (68 atoms, 24 k-points, light settings) to 3.1 min (68 atoms, 24 k-points, spin-polarised, light settings) on 16 vCPUs, summing to 35 min.", "revPBE+D3 single point (136 atoms, 36 k-points, spin-polarised): 3.2 min on 32 vCPUs (Intel Xeon).", "revPBE+D3 relaxation (68 atoms, 45 k-points, spin-polarised, 7 steps): 3.4 min on 16 vCPUs (AMD EPYC).", "revPBE+D3 single point with band energies, 3 runs (136 atoms, 36 k-points, spin-polarised): from 2.4 min (bands at 10 k-points) to 16 min (bands at 34 k-points) on 32 vCPUs, summing to 22 min.", "s-dftd3, D3 dispersion energies at several volumes (68 atoms): 1 s on 4 vCPUs (AMD EPYC).", "Together these used 23 vCPU-hours."]}}